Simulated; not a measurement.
{"formula": "Cd4Se3S", "space_group": "Pmn2_1", "property": "point defect", "of": {"defect": "interstitial Se"}, "method": {"name": "HSE06 supercell at one k-point, with the atoms held where r²SCAN+rVV10 left them after a search in PBEsol, and corrected for its size", "program": "VASP 6.6.1, with our DFT code for the band gap and the permittivities, and pydefect 0.10.1 for the correction", "known_error": "This sort of defect wasn't checked systematically, but donors' levels deeper than 0.1 eV were 0.3 eV from measured ones on average, and anion vacancies' 0.5 eV."}, "notes": ["Charges from +2 to −2 were calculated, in a supercell of 48 atoms whose images lie 10.2 Å apart. There, at one mean-value k-point, away from Γ, VASP relaxed 23 defect structures with PBEsol, and then, with r²SCAN+rVV10, the best at each charge that the defect held. A relaxation stops, often at its first step in the second functional, once it is predicted to gain under 4 meV more in the first or 8 meV in the second, and that gain is counted. One that runs out of steps may have up to 50 meV left. The size correction (after Kumagai and Oba) uses a static permittivity of 9.2 to 9.8 by axis.", "Each charge's spin was chosen in PBEsol, at a k-point that splits degenerate levels, so a higher one may be the true one. Only its likeliest places were calculated, so a lower one may have been missed. Only the nearest neighbours are listed, so longer bonds may be left out.", "The remaining notes are on the crystal's structure and ground state.", "The gap in r²SCAN+rVV10 is typically 20 to 30% too narrow, by our tests."], "caution": "Some of these results are doubtful; see the notes after them.", "structure": {"cell": {"a": 8.544, "b": 7.399, "c": 6.966}, "sites": [["Cd", "2a", 0, 0.1551, 0], ["Cd", "2a", 0, 0.83, 0.4846], ["Cd", "4b", 0.2437, 0.6707, 0.0009], ["Se", "2a", 0, 0.1633, 0.6203], ["Se", "4b", 0.2491, 0.3324, 0.1211], ["S", "2a", 0, 0.8316, 0.1202]], "relaxed_in": "r²SCAN+rVV10", "starting_structure": "a calculated one from the Alexandria database"}, "values": {"host_band_gap_eV": 1.72, "stable_charges": [2, 1, 0], "transition_levels": [{"charges": "+2/+1", "above_valence_band_eV": 0.03, "below_conduction_band_eV": 1.69}, {"charges": "+1/0", "above_valence_band_eV": 0.51, "below_conduction_band_eV": 1.21}]}, "ground_state": {"method": "r²SCAN+rVV10", "program": "our DFT code", "energy_above_hull_meV_per_atom": 2, "magnetic_order": "none"}, "notes_on_the_results": {"notes": ["VASP then ran HSE06 on three of the defect's structures and on the perfect cell, with the atoms held. Those are the states that were stable in r²SCAN or might become so, and the hybrid hasn't tested any other charge. The valence-band top is the perfect cell's highest level, moved by r²SCAN's step from its k-point to the true top, and the gap of 1.7 eV is HSE06's by our DFT code.", "As the Fermi level rises through the gap, the defect's charge goes from +2 to +1, then 0. (+2/+1) lies 0.03 eV above the valence-band top and 1.69 eV below the conduction-band bottom. (+1/0) lies 0.51 eV above the valence-band top and 1.21 eV below the conduction-band bottom. No negative state was found to be stable in the gap.", "Counting from the valence-band top, the study from r²SCAN+rVV10's energies, in the same gap, has (+2/+1) at 0.00 eV; (+1/0) at 0.47 eV.", "At a charge of 0, it has 1 Se at 2.38 Å and 2 Cd at 2.61 to 2.69 Å, and one Se atom has moved 1.4 Å away from it. At a charge of +1, with one unpaired electron and 77% of the atoms' spin on two Se, it has 1 Se at 2.34 Å and 1 Cd at 2.67 Å, and one Se atom has moved 1.2 Å away from it. At a charge of +2, it has 3 Se at 2.52 to 2.65 Å and 3 Cd at 2.94 to 3.00 Å.", "That near the valence-band top, and at so high a charge, (+2/+1) may not lie in the gap at all, given the error of the correction for the cell's size."]}, "run_times": {"this_property": ["Our DFT code, r²SCAN single point, 2 runs (16 atoms): 14 s (24 k-points) and 53 s (96 k-points) on 4 vCPUs (AMD EPYC).", "Our DFT code, r²SCAN single point with band energies (16 atoms, 24 k-points, bands at 54 k-points): 22 s on 16 vCPUs (AMD EPYC).", "Our DFT code, r²SCAN single point with band energies, 2 runs (16 atoms, bands at 4 k-points): 22 s (24 k-points) and 43 s (54 k-points) on 4 vCPUs (AMD EPYC).", "Our DFT code, HSE06 single point (16 atoms, 36 k-points): 3.8 min on 16 vCPUs (AMD EPYC).", "Our DFT code, r²SCAN DFPT Γ-point phonons, permittivity and Born charges with their ground state (16 atoms, 54 k-points, 250-point k-mesh for the density and further k-points of its own for the field's response): 6.5 min on 16 vCPUs (AMD EPYC).", "pydefect, finite-size charge corrections, 21 runs: 2 to 3 s each on 4 vCPUs, summing to 49 s.", "Its runs, timed or not, include those on the perfect crystal, and the semilocal search for the defect's structures."]}}